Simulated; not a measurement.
{"series": "A film of a polar (Pca2₁) fluorite-type crystal (111), 6 cation planes thick, at the polar bulk's lattice, between Au(111) electrodes", "what_changes": "the film", "about": "These values are gathered from the members' own records, and the series may have further members that aren't given here. A pair of members is compared in the methods that have both. The methods disagree on it if two put it in opposite orders, each by more than any stated margin, and it's otherwise too close to tell if one is within that margin. Signs are counted likewise. A percentage is null where the mean size is within the margin. Agreement between methods doesn't show that they're right.", "quantities": [{"quantity": "the electron barrier at the top electrode, with the polarisation pointing towards it, with HSE06's band edges, in eV", "methods_and_checks": ["Each is a shorted, periodic stack at 0 K, relaxed in r²SCAN+rVV10 in VASP from one domain, with interfaces that the learned potential PET-MAD proposed. The other methods are single points on that structure. The electrodes are strained onto the film, by amounts and in cells that can differ between members. An alloy is one ordered arrangement. A stack with an electrode of pure Fe, Co or Ni has collinear spin, and any other has no spin, even if it's magnetic. A barrier is the distance from the Fermi level to the film's band edge, extrapolated to its outermost cations along the straight line of the electrostatic potential at its middle's atoms, whose slope is the field. In a polar (001) fluorite that line is fitted with a tail from each face, which falls to 31% a plane, so its field is the one that the middle would have without the faces' distortions. The values with HSE06's edges are r²SCAN+rVV10's, moved by HSE06's shift of the edge in the film's bulk, so for one bulk their changes are r²SCAN+rVV10's own. These ideal interfaces miss our marks against measured ones, which are rough, oxidised and full of defects. Our 52 barriers with HSE06's edges are a mean of 0.6 eV (28%) off, counting three that we couldn't calculate as wholly wrong, and their changes between electrodes 0.47 eV (94%), with 71% of signs right. In GaN the Fermi level always came out too near the valence band, by up to 1.2 eV. In our own tests, HSE06 in the whole stack differed from its edges alone by a mean of 0.15 eV, and by up to 0.7 (25%). An electrode twice as thick moved two stacks' barriers by up to 0.07 eV (3%), and Quantum ESPRESSO matched VASP's PBEsol barriers to a mean of 0.01 eV (under 1%). Faces of nearly the same energy can have very different barriers, and the search can miss a lower one. Between HfO₂, Hf₀.₅Zr₀.₅O₂ and ZrO₂ on one electrode, beyond the usual shift between those films, 30% of the barriers differed by over 0.25 eV (14% of their mean), and the worst by 2.5 eV, which can reverse the change on switching. So such a difference may come from the face that was found, and not from the film or electrode."], "members": [{"member": "HfO₂", "note": "Its cell has 45 Å², with an electrode strained by up to 8%. It has doubts on a distorted electrode.", "HSE06's edges on r²SCAN+rVV10's line-up": 2.46}, {"member": "Hf₀.₅Zr₀.₅O₂", "note": "Its cell has 45 Å², with an electrode strained by up to 7%. It has doubts on a distorted electrode.", "HSE06's edges on r²SCAN+rVV10's line-up": 2.58}, {"member": "ZrO₂", "note": "Its cell has 46 Å², with an electrode strained by up to 7%. It has doubts on a distorted electrode.", "HSE06's edges on r²SCAN+rVV10's line-up": 2.26}]}, {"quantity": "the electron barrier at the top electrode, with the polarisation pointing towards it, in eV", "methods_and_checks": ["Each is a shorted, periodic stack at 0 K, relaxed in r²SCAN+rVV10 in VASP from one domain, with interfaces that the learned potential PET-MAD proposed. The other methods are single points on that structure. The electrodes are strained onto the film, by amounts and in cells that can differ between members. An alloy is one ordered arrangement. A stack with an electrode of pure Fe, Co or Ni has collinear spin, and any other has no spin, even if it's magnetic. A barrier is the distance from the Fermi level to the film's band edge, extrapolated to its outermost cations along the straight line of the electrostatic potential at its middle's atoms, whose slope is the field. In a polar (001) fluorite that line is fitted with a tail from each face, which falls to 31% a plane, so its field is the one that the middle would have without the faces' distortions. These ideal interfaces miss our marks against measured ones, which are rough, oxidised and full of defects. Our 52 barriers with HSE06's edges are a mean of 0.6 eV (28%) off, counting three that we couldn't calculate as wholly wrong, and their changes between electrodes 0.47 eV (94%), with 71% of signs right. In GaN the Fermi level always came out too near the valence band, by up to 1.2 eV. In our own tests, HSE06 in the whole stack differed from its edges alone by a mean of 0.15 eV, and by up to 0.7 (25%). An electrode twice as thick moved two stacks' barriers by up to 0.07 eV (3%), and Quantum ESPRESSO matched VASP's PBEsol barriers to a mean of 0.01 eV (under 1%). Faces of nearly the same energy can have very different barriers, and the search can miss a lower one. Between HfO₂, Hf₀.₅Zr₀.₅O₂ and ZrO₂ on one electrode, beyond the usual shift between those films, 30% of the barriers differed by over 0.25 eV (14% of their mean), and the worst by 2.5 eV, which can reverse the change on switching. So such a difference may come from the face that was found, and not from the film or electrode."], "members": [{"member": "HfO₂", "note": "Its cell has 45 Å², with an electrode strained by up to 8%. It has doubts on a distorted electrode.", "r²SCAN+rVV10": 2.04, "PBEsol": 1.8, "LDA": 1.7, "RPBE": 1.89, "TASK": 2.52}, {"member": "Hf₀.₅Zr₀.₅O₂", "note": "Its cell has 45 Å², with an electrode strained by up to 7%. It has doubts on a distorted electrode.", "r²SCAN+rVV10": 2.16, "PBEsol": 1.91, "LDA": 1.85, "RPBE": 1.95, "TASK": 2.56}, {"member": "ZrO₂", "note": "Its cell has 46 Å², with an electrode strained by up to 7%. It has doubts on a distorted electrode.", "r²SCAN+rVV10": 1.86, "PBEsol": 1.62, "LDA": 1.57, "RPBE": 1.64, "TASK": 2.21}], "agreement": {"margin": 0.05, "all methods": {"on_each_member's_sign": {"agree": 3, "disagree": 0}, "on_each_pair's_order": {"agree": 2, "disagree": 0, "too_close_to_tell": 1}}, "PBEsol against r²SCAN+rVV10": {"on_each_member's_sign": {"agree": 3, "disagree": 0}, "on_each_pair's_order": {"agree": 3, "disagree": 0}, "mean_difference": -0.243, "mean_absolute_difference_as_percent_of_the_mean_size": 12.0, "mean_absolute_difference_in_changes_between_members_as_percent_of_their_mean_size": 3.3}, "LDA against r²SCAN+rVV10": {"on_each_member's_sign": {"agree": 3, "disagree": 0}, "on_each_pair's_order": {"agree": 3, "disagree": 0}, "mean_difference": -0.313, "mean_absolute_difference_as_percent_of_the_mean_size": 15.5, "mean_absolute_difference_in_changes_between_members_as_percent_of_their_mean_size": 16.7}, "RPBE against r²SCAN+rVV10": {"on_each_member's_sign": {"agree": 3, "disagree": 0}, "on_each_pair's_order": {"agree": 3, "disagree": 0}, "mean_difference": -0.193, "mean_absolute_difference_as_percent_of_the_mean_size": 9.6, "mean_absolute_difference_in_changes_between_members_as_percent_of_their_mean_size": 23.3}, "TASK against r²SCAN+rVV10": {"on_each_member's_sign": {"agree": 3, "disagree": 0}, "on_each_pair's_order": {"agree": 2, "disagree": 0, "too_close_to_tell": 1}, "mean_difference": 0.41, "mean_absolute_difference_as_percent_of_the_mean_size": 20.3, "mean_absolute_difference_in_changes_between_members_as_percent_of_their_mean_size": 43.3}}}, {"quantity": "the electron barrier at the top electrode, with the polarisation pointing away from it, with HSE06's band edges, in eV", "methods_and_checks": ["Each is a shorted, periodic stack at 0 K, relaxed in r²SCAN+rVV10 in VASP from one domain, with interfaces that the learned potential PET-MAD proposed. The other methods are single points on that structure. The electrodes are strained onto the film, by amounts and in cells that can differ between members. An alloy is one ordered arrangement. A stack with an electrode of pure Fe, Co or Ni has collinear spin, and any other has no spin, even if it's magnetic. A barrier is the distance from the Fermi level to the film's band edge, extrapolated to its outermost cations along the straight line of the electrostatic potential at its middle's atoms, whose slope is the field. In a polar (001) fluorite that line is fitted with a tail from each face, which falls to 31% a plane, so its field is the one that the middle would have without the faces' distortions. The values with HSE06's edges are r²SCAN+rVV10's, moved by HSE06's shift of the edge in the film's bulk, so for one bulk their changes are r²SCAN+rVV10's own. These ideal interfaces miss our marks against measured ones, which are rough, oxidised and full of defects. Our 52 barriers with HSE06's edges are a mean of 0.6 eV (28%) off, counting three that we couldn't calculate as wholly wrong, and their changes between electrodes 0.47 eV (94%), with 71% of signs right. In GaN the Fermi level always came out too near the valence band, by up to 1.2 eV. In our own tests, HSE06 in the whole stack differed from its edges alone by a mean of 0.15 eV, and by up to 0.7 (25%). An electrode twice as thick moved two stacks' barriers by up to 0.07 eV (3%), and Quantum ESPRESSO matched VASP's PBEsol barriers to a mean of 0.01 eV (under 1%). Faces of nearly the same energy can have very different barriers, and the search can miss a lower one. Between HfO₂, Hf₀.₅Zr₀.₅O₂ and ZrO₂ on one electrode, beyond the usual shift between those films, 30% of the barriers differed by over 0.25 eV (14% of their mean), and the worst by 2.5 eV, which can reverse the change on switching. So such a difference may come from the face that was found, and not from the film or electrode."], "members": [{"member": "HfO₂", "note": "Its cell has 45 Å², with an electrode strained by up to 8%. It has doubts on a distorted electrode.", "HSE06's edges on r²SCAN+rVV10's line-up": 3.01}, {"member": "Hf₀.₅Zr₀.₅O₂", "note": "Its cell has 45 Å², with an electrode strained by up to 7%. It has doubts on a distorted electrode.", "HSE06's edges on r²SCAN+rVV10's line-up": 2.94}, {"member": "ZrO₂", "note": "Its cell has 46 Å², with an electrode strained by up to 7%. It has doubts on a distorted electrode.", "HSE06's edges on r²SCAN+rVV10's line-up": 2.58}]}, {"quantity": "the electron barrier at the top electrode, with the polarisation pointing away from it, in eV", "methods_and_checks": ["Each is a shorted, periodic stack at 0 K, relaxed in r²SCAN+rVV10 in VASP from one domain, with interfaces that the learned potential PET-MAD proposed. The other methods are single points on that structure. The electrodes are strained onto the film, by amounts and in cells that can differ between members. An alloy is one ordered arrangement. A stack with an electrode of pure Fe, Co or Ni has collinear spin, and any other has no spin, even if it's magnetic. A barrier is the distance from the Fermi level to the film's band edge, extrapolated to its outermost cations along the straight line of the electrostatic potential at its middle's atoms, whose slope is the field. In a polar (001) fluorite that line is fitted with a tail from each face, which falls to 31% a plane, so its field is the one that the middle would have without the faces' distortions. These ideal interfaces miss our marks against measured ones, which are rough, oxidised and full of defects. Our 52 barriers with HSE06's edges are a mean of 0.6 eV (28%) off, counting three that we couldn't calculate as wholly wrong, and their changes between electrodes 0.47 eV (94%), with 71% of signs right. In GaN the Fermi level always came out too near the valence band, by up to 1.2 eV. In our own tests, HSE06 in the whole stack differed from its edges alone by a mean of 0.15 eV, and by up to 0.7 (25%). An electrode twice as thick moved two stacks' barriers by up to 0.07 eV (3%), and Quantum ESPRESSO matched VASP's PBEsol barriers to a mean of 0.01 eV (under 1%). Faces of nearly the same energy can have very different barriers, and the search can miss a lower one. Between HfO₂, Hf₀.₅Zr₀.₅O₂ and ZrO₂ on one electrode, beyond the usual shift between those films, 30% of the barriers differed by over 0.25 eV (14% of their mean), and the worst by 2.5 eV, which can reverse the change on switching. So such a difference may come from the face that was found, and not from the film or electrode."], "members": [{"member": "HfO₂", "note": "Its cell has 45 Å², with an electrode strained by up to 8%. It has doubts on a distorted electrode.", "r²SCAN+rVV10": 2.59, "PBEsol": 2.31, "LDA": 2.21, "RPBE": 2.41, "TASK": 3.19}, {"member": "Hf₀.₅Zr₀.₅O₂", "note": "Its cell has 45 Å², with an electrode strained by up to 7%. It has doubts on a distorted electrode.", "r²SCAN+rVV10": 2.52, "PBEsol": 2.25, "LDA": 2.19, "RPBE": 2.29, "TASK": 3.0}, {"member": "ZrO₂", "note": "Its cell has 46 Å², with an electrode strained by up to 7%. It has doubts on a distorted electrode.", "r²SCAN+rVV10": 2.17, "PBEsol": 1.9, "LDA": 1.85, "RPBE": 1.92, "TASK": 2.61}], "agreement": {"margin": 0.05, "all methods": {"on_each_member's_sign": {"agree": 3, "disagree": 0}, "on_each_pair's_order": {"agree": 2, "disagree": 0, "too_close_to_tell": 1}}, "PBEsol against r²SCAN+rVV10": {"on_each_member's_sign": {"agree": 3, "disagree": 0}, "on_each_pair's_order": {"agree": 3, "disagree": 0}, "mean_difference": -0.273, "mean_absolute_difference_as_percent_of_the_mean_size": 11.3, "mean_absolute_difference_in_changes_between_members_as_percent_of_their_mean_size": 2.4}, "LDA against r²SCAN+rVV10": {"on_each_member's_sign": {"agree": 3, "disagree": 0}, "on_each_pair's_order": {"agree": 2, "disagree": 0, "too_close_to_tell": 1}, "mean_difference": -0.343, "mean_absolute_difference_as_percent_of_the_mean_size": 14.1, "mean_absolute_difference_in_changes_between_members_as_percent_of_their_mean_size": 14.3}, "RPBE against r²SCAN+rVV10": {"on_each_member's_sign": {"agree": 3, "disagree": 0}, "on_each_pair's_order": {"agree": 3, "disagree": 0}, "mean_difference": -0.22, "mean_absolute_difference_as_percent_of_the_mean_size": 9.1, "mean_absolute_difference_in_changes_between_members_as_percent_of_their_mean_size": 16.7}, "TASK against r²SCAN+rVV10": {"on_each_member's_sign": {"agree": 3, "disagree": 0}, "on_each_pair's_order": {"agree": 3, "disagree": 0}, "mean_difference": 0.507, "mean_absolute_difference_as_percent_of_the_mean_size": 20.9, "mean_absolute_difference_in_changes_between_members_as_percent_of_their_mean_size": 38.1}}}, {"quantity": "the upward polarisation in the film's middle, as a share of the bulk's at the same strain, after relaxing from the upward state", "methods_and_checks": ["Each is a shorted, periodic stack at 0 K, relaxed in r²SCAN+rVV10 in VASP from one domain, with interfaces that the learned potential PET-MAD proposed. The other methods are single points on that structure. The electrodes are strained onto the film, by amounts and in cells that can differ between members. An alloy is one ordered arrangement. A stack with an electrode of pure Fe, Co or Ni has collinear spin, and any other has no spin, even if it's magnetic. The barriers' changes on switching also miss our mark. Eight are a mean of 0.7 eV (130%) from measured ones, which is worse than guessing no change. SrRuO₃'s screening length on BaTiO₃ is 2.1 and 3.4 times two measured ones. An electrode twice as thick moved two stacks' changes by 0.05 eV (14 and 10%). Faces of nearly the same energy can have very different barriers, and the search can miss a lower one. Between HfO₂, Hf₀.₅Zr₀.₅O₂ and ZrO₂ on one electrode, beyond the usual shift between those films, 30% of the barriers differed by over 0.25 eV (14% of their mean), and the worst by 2.5 eV, which can reverse the change on switching. So such a difference may come from the face that was found, and not from the film or electrode."], "members": [{"member": "HfO₂", "note": "Its cell has 45 Å², with an electrode strained by up to 8%. It has doubts on a distorted electrode.", "r²SCAN+rVV10": 0.84}, {"member": "Hf₀.₅Zr₀.₅O₂", "note": "Its cell has 45 Å², with an electrode strained by up to 7%. It has doubts on a distorted electrode.", "r²SCAN+rVV10": 0.88}, {"member": "ZrO₂", "note": "Its cell has 46 Å², with an electrode strained by up to 7%. It has doubts on a distorted electrode.", "r²SCAN+rVV10": 0.89}]}, {"quantity": "the top electrode's electron barrier with the polarisation pointing away from it, less that with it pointing towards it, in eV", "methods_and_checks": ["Each is a shorted, periodic stack at 0 K, relaxed in r²SCAN+rVV10 in VASP from one domain, with interfaces that the learned potential PET-MAD proposed. The other methods are single points on that structure. The electrodes are strained onto the film, by amounts and in cells that can differ between members. An alloy is one ordered arrangement. A stack with an electrode of pure Fe, Co or Ni has collinear spin, and any other has no spin, even if it's magnetic. A barrier is the distance from the Fermi level to the film's band edge, extrapolated to its outermost cations along the straight line of the electrostatic potential at its middle's atoms, whose slope is the field. In a polar (001) fluorite that line is fitted with a tail from each face, which falls to 31% a plane, so its field is the one that the middle would have without the faces' distortions. A cubic electrode on a perovskite starts from one registry in both polarities, and otherwise each polarity has its own lowest interfaces. A change in their bonding can outweigh the imperfect screening, and reverse the sign. The barriers' changes on switching also miss our mark. Eight are a mean of 0.7 eV (130%) from measured ones, which is worse than guessing no change. SrRuO₃'s screening length on BaTiO₃ is 2.1 and 3.4 times two measured ones. An electrode twice as thick moved two stacks' changes by 0.05 eV (14 and 10%). Faces of nearly the same energy can have very different barriers, and the search can miss a lower one. Between HfO₂, Hf₀.₅Zr₀.₅O₂ and ZrO₂ on one electrode, beyond the usual shift between those films, 30% of the barriers differed by over 0.25 eV (14% of their mean), and the worst by 2.5 eV, which can reverse the change on switching. So such a difference may come from the face that was found, and not from the film or electrode."], "members": [{"member": "HfO₂", "note": "Its cell has 45 Å², with an electrode strained by up to 8%. It has doubts on a distorted electrode.", "r²SCAN+rVV10": 0.55, "PBEsol": 0.51, "LDA": 0.51, "RPBE": 0.52, "TASK": 0.67}, {"member": "Hf₀.₅Zr₀.₅O₂", "note": "Its cell has 45 Å², with an electrode strained by up to 7%. It has doubts on a distorted electrode.", "r²SCAN+rVV10": 0.36, "PBEsol": 0.33, "LDA": 0.33, "RPBE": 0.34, "TASK": 0.44}, {"member": "ZrO₂", "note": "Its cell has 46 Å², with an electrode strained by up to 7%. It has doubts on a distorted electrode.", "r²SCAN+rVV10": 0.31, "PBEsol": 0.28, "LDA": 0.28, "RPBE": 0.29, "TASK": 0.4}], "agreement": {"margin": 0.05, "all methods": {"on_each_member's_sign": {"agree": 3, "disagree": 0}, "on_each_pair's_order": {"agree": 2, "disagree": 0, "too_close_to_tell": 1}}, "PBEsol against r²SCAN+rVV10": {"on_each_member's_sign": {"agree": 3, "disagree": 0}, "on_each_pair's_order": {"agree": 2, "disagree": 0, "too_close_to_tell": 1}, "mean_difference": -0.0333, "mean_absolute_difference_as_percent_of_the_mean_size": 8.2, "mean_absolute_difference_in_changes_between_members_as_percent_of_their_mean_size": 4.2}, "LDA against r²SCAN+rVV10": {"on_each_member's_sign": {"agree": 3, "disagree": 0}, "on_each_pair's_order": {"agree": 2, "disagree": 0, "too_close_to_tell": 1}, "mean_difference": -0.0333, "mean_absolute_difference_as_percent_of_the_mean_size": 8.2, "mean_absolute_difference_in_changes_between_members_as_percent_of_their_mean_size": 4.2}, "RPBE against r²SCAN+rVV10": {"on_each_member's_sign": {"agree": 3, "disagree": 0}, "on_each_pair's_order": {"agree": 2, "disagree": 0, "too_close_to_tell": 1}, "mean_difference": -0.0233, "mean_absolute_difference_as_percent_of_the_mean_size": 5.7, "mean_absolute_difference_in_changes_between_members_as_percent_of_their_mean_size": 4.2}, "TASK against r²SCAN+rVV10": {"on_each_member's_sign": {"agree": 3, "disagree": 0}, "on_each_pair's_order": {"agree": 2, "disagree": 0, "too_close_to_tell": 1}, "mean_difference": 0.0967, "mean_absolute_difference_as_percent_of_the_mean_size": 23.8, "mean_absolute_difference_in_changes_between_members_as_percent_of_their_mean_size": 16.7}}}, {"quantity": "the top electrode's effective screening length, in Å", "methods_and_checks": ["Each is a shorted, periodic stack at 0 K, relaxed in r²SCAN+rVV10 in VASP from one domain, with interfaces that the learned potential PET-MAD proposed. The other methods are single points on that structure. The electrodes are strained onto the film, by amounts and in cells that can differ between members. An alloy is one ordered arrangement. A stack with an electrode of pure Fe, Co or Ni has collinear spin, and any other has no spin, even if it's magnetic. A barrier is the distance from the Fermi level to the film's band edge, extrapolated to its outermost cations along the straight line of the electrostatic potential at its middle's atoms, whose slope is the field. In a polar (001) fluorite that line is fitted with a tail from each face, which falls to 31% a plane, so its field is the one that the middle would have without the faces' distortions. The effective screening length is ε₀ times the barrier's change on switching, over the displacement field's. A cubic electrode on a perovskite starts from one registry in both polarities, and otherwise each polarity has its own lowest interfaces. A change in their bonding can outweigh the imperfect screening, and reverse the sign. The barriers' changes on switching also miss our mark. Eight are a mean of 0.7 eV (130%) from measured ones, which is worse than guessing no change. SrRuO₃'s screening length on BaTiO₃ is 2.1 and 3.4 times two measured ones. An electrode twice as thick moved two stacks' changes by 0.05 eV (14 and 10%). Faces of nearly the same energy can have very different barriers, and the search can miss a lower one. Between HfO₂, Hf₀.₅Zr₀.₅O₂ and ZrO₂ on one electrode, beyond the usual shift between those films, 30% of the barriers differed by over 0.25 eV (14% of their mean), and the worst by 2.5 eV, which can reverse the change on switching. So such a difference may come from the face that was found, and not from the film or electrode."], "members": [{"member": "HfO₂", "note": "Its cell has 45 Å², with an electrode strained by up to 8%. It has doubts on a distorted electrode.", "r²SCAN+rVV10": 0.098}, {"member": "Hf₀.₅Zr₀.₅O₂", "note": "Its cell has 45 Å², with an electrode strained by up to 7%. It has doubts on a distorted electrode.", "r²SCAN+rVV10": 0.06}, {"member": "ZrO₂", "note": "Its cell has 46 Å², with an electrode strained by up to 7%. It has doubts on a distorted electrode.", "r²SCAN+rVV10": 0.051}]}, {"quantity": "the field along the polarisation, in MV/cm", "methods_and_checks": ["Each is a shorted, periodic stack at 0 K, relaxed in r²SCAN+rVV10 in VASP from one domain, with interfaces that the learned potential PET-MAD proposed. The other methods are single points on that structure. The electrodes are strained onto the film, by amounts and in cells that can differ between members. An alloy is one ordered arrangement. A stack with an electrode of pure Fe, Co or Ni has collinear spin, and any other has no spin, even if it's magnetic. A barrier is the distance from the Fermi level to the film's band edge, extrapolated to its outermost cations along the straight line of the electrostatic potential at its middle's atoms, whose slope is the field. In a polar (001) fluorite that line is fitted with a tail from each face, which falls to 31% a plane, so its field is the one that the middle would have without the faces' distortions. A cubic electrode on a perovskite starts from one registry in both polarities, and otherwise each polarity has its own lowest interfaces. A change in their bonding can outweigh the imperfect screening, and reverse the sign. The barriers' changes on switching also miss our mark. Eight are a mean of 0.7 eV (130%) from measured ones, which is worse than guessing no change. SrRuO₃'s screening length on BaTiO₃ is 2.1 and 3.4 times two measured ones. An electrode twice as thick moved two stacks' changes by 0.05 eV (14 and 10%). Faces of nearly the same energy can have very different barriers, and the search can miss a lower one. Between HfO₂, Hf₀.₅Zr₀.₅O₂ and ZrO₂ on one electrode, beyond the usual shift between those films, 30% of the barriers differed by over 0.25 eV (14% of their mean), and the worst by 2.5 eV, which can reverse the change on switching. So such a difference may come from the face that was found, and not from the film or electrode."], "members": [{"member": "HfO₂", "note": "Its cell has 45 Å², with an electrode strained by up to 8%. It has doubts on a distorted electrode.", "r²SCAN+rVV10": -3.78, "PBEsol": -3.47, "LDA": -3.48, "RPBE": -3.53, "TASK": -4.56}, {"member": "Hf₀.₅Zr₀.₅O₂", "note": "Its cell has 45 Å², with an electrode strained by up to 7%. It has doubts on a distorted electrode.", "r²SCAN+rVV10": -2.46, "PBEsol": -2.25, "LDA": -2.26, "RPBE": -2.31, "TASK": -2.96}, {"member": "ZrO₂", "note": "Its cell has 46 Å², with an electrode strained by up to 7%. It has doubts on a distorted electrode.", "r²SCAN+rVV10": -2.1, "PBEsol": -1.89, "LDA": -1.88, "RPBE": -1.94, "TASK": -2.68}], "agreement": {"margin": 0.3, "all methods": {"on_each_member's_sign": {"agree": 3, "disagree": 0}, "on_each_pair's_order": {"agree": 2, "disagree": 0, "too_close_to_tell": 1}}, "PBEsol against r²SCAN+rVV10": {"on_each_member's_sign": {"agree": 3, "disagree": 0}, "on_each_pair's_order": {"agree": 3, "disagree": 0}, "mean_difference": 0.243, "mean_absolute_difference_as_percent_of_the_mean_size": 8.8, "mean_absolute_difference_in_changes_between_members_as_percent_of_their_mean_size": 6.0}, "LDA against r²SCAN+rVV10": {"on_each_member's_sign": {"agree": 3, "disagree": 0}, "on_each_pair's_order": {"agree": 3, "disagree": 0}, "mean_difference": 0.24, "mean_absolute_difference_as_percent_of_the_mean_size": 8.6, "mean_absolute_difference_in_changes_between_members_as_percent_of_their_mean_size": 6.0}, "RPBE against r²SCAN+rVV10": {"on_each_member's_sign": {"agree": 3, "disagree": 0}, "on_each_pair's_order": {"agree": 3, "disagree": 0}, "mean_difference": 0.187, "mean_absolute_difference_as_percent_of_the_mean_size": 6.7, "mean_absolute_difference_in_changes_between_members_as_percent_of_their_mean_size": 6.0}, "TASK against r²SCAN+rVV10": {"on_each_member's_sign": {"agree": 3, "disagree": 0}, "on_each_pair's_order": {"agree": 2, "disagree": 0, "too_close_to_tell": 1}, "mean_difference": -0.62, "mean_absolute_difference_as_percent_of_the_mean_size": 22.3, "mean_absolute_difference_in_changes_between_members_as_percent_of_their_mean_size": 16.7}}}]}